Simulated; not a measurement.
{"formula": "KBa2Ni2F9", "space_group": "R3m", "property": "refractive index and optical absorption", "method": {"name": "r²SCAN+U by independent particles, moved to HSE06's gap, without excitons, local fields, phonons or spin–orbit coupling", "program": "dft", "known_error": "We have no test on magnets, and in our tests on 54 other crystals with direct gaps over 1.2 eV, it missed the refractive index measured below the gap by 3% on average."}, "notes": ["In a magnet one shift for all transitions is crude, and those within an ion's own shell, which colour many such crystals, are missing.", "The onsets share the error of HSE06's gap. In our tests on 44 magnetic insulators of 3d metals, HSE06 missed the measured gap, mostly an edge of absorption, by 0.7 eV on average, and was usually too wide.", "Coordinates of k are in the reciprocal axes of the conventional cell.", "The remaining notes are on the crystal's structure and ground state.", "In our tests on five chlorides and bromides, the gap in r²SCAN with a U was up to 1.5 eV too narrow. We have tested no fluoride, whose gap may be several eV too narrow.", "r²SCAN+U can choose the wrong magnetic order, or give one to a crystal that really has none."], "values": {"refractive_index_at_long_wavelengths": 1.56, "electronic_permittivity": 2.43, "refractive_index_at_589_nm": 1.57, "birefringence_at_long_wavelengths": 0.002, "birefringence_at_589_nm": 0.002, "abbe_number": 79, "onset_of_direct_absorption_at_1_per_μm_eV": 6.44, "onset_above_band_gap_eV": 0.07, "onset_of_direct_absorption_at_10_per_μm_eV": 6.77, "direct_absorption_at_589_nm_per_μm": 0, "efficiency_of_an_ideal_solar_cell_0.5_μm_thick_by_direct_absorption_percent": 0.0}, "structure": {"cell": {"a": 5.754, "c": 20.759}, "sites": [["K", "3a", 0, 0, 0], ["Ba", "3a", 0, 0, 0.2134], ["Ba", "3a", 0, 0, 0.4195], ["Ni", "3a", 0, 0, 0.6058], ["Ni", "3a", 0, 0, 0.8211], ["F", "9b", 0.1624, 0.8376, 0.3183], ["F", "9b", 0.1635, 0.8365, 0.5441], ["F", "9b", 0.1696, 0.8304, 0.7737]], "relaxed_in": "r²SCAN+U (U = 2.4 eV on Ni)", "starting_structure": "a calculated one from the Alexandria database"}, "ground_state": {"method": "r²SCAN+U", "program": "dft", "energy_above_hull_meV_per_atom": 9, "magnetic_order": "ferrimagnetic"}, "notes_on_the_results": {"notes": ["Every transition is moved up by 1.13 eV, which makes the least direct gap 6.40 eV, as in HSE06. The band gap in HSE06 is 6.38 eV, and without a phonon or the flip of a spin nothing is absorbed between the two.", "The transition across r²SCAN+U's least direct gap, at the zone-boundary point k = (0.5, 0, 0.5), is forbidden or nearly so: its Kane energy 2|p|²/m is under 0.01 eV. No transition at that point up to 3.0 eV higher has a mean Kane energy of 1 eV.", "The polarisations' onsets lie close together: their spread, from where one reaches 1 per μm to where all do, is 0.07 eV.", "Up to 13 eV, the mean ε₂, smoothed by 0.1 eV, has peaks of 0.74 at 6.8 eV, 0.45 at 8.0 eV and 2.8 at 11.4 eV.", "The remaining notes are on the crystal's structure and ground state.", "Its opposed Ni moments are equal, as in an antiferromagnet, and it counts as ferrimagnetic only because no symmetry relates their sites."]}, "run_times": {"this_property": ["HSE06 single point with band energies (14 atoms, 36 k-points, bands at 2 k-points, spin-polarised): 44 s on 16 vCPUs (Intel Xeon).", "r²SCAN+U single point with independent-particle optics (14 atoms, 196 k-points, 127 bands, k·p interpolation between the k-points, spin-polarised): 2.7 min on 4 vCPUs (Intel Xeon).", "r²SCAN+U single point with independent-particle optics (14 atoms, 196 k-points, 1 k-point for the optics, 48 empty bands, spin-polarised): 2.1 min on 4 vCPUs (Intel Xeon).", "Together these used 31 vCPU-minutes."]}}